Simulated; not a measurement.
{"material": "amorphous SiO₂/largely crystalline HfO₂ with an oxide layer of 75% B and 25% Ti", "family": "dipole layers between amorphous silica and largely crystalline hafnia", "design": {"dopant": "B", "codopant": "Ti", "share": 25}, "added_cations_1e14_per_cm2": {"B": 5.44, "Ti": 1.81}, "method": "Learned potentials made this structure. NEP89 quenched the two films, and PET-MAD relaxed them, and then, with every mass set to 25 u, melted the middle of the stack at 5000 K, held it at 3200 K for 4.5 ps, cooled it to 1400 K in 9 ps and then to 100 K, and relaxed it. r²SCAN at 500 eV (PAW, Γ point, dipole correction) then relaxed it for up to 12 steps, towards 0.12 eV/Å. Atoms tagged 0 stayed where the potentials put them, and those tagged 2 moved as one body. The undoped stacks' and crystalline oxides' values were calculated beforehand in the DFT code, with the same PAW files. A threshold shift is the vacuum step of a blank, which is the same stack with a layer of HfO₂, less this stack's.", "check_against_measurements": "This method missed its check: for six elements, differences between mean shifts were 0.32 V off, where 0.25 was allowed and predicting no change gives 0.44. That supports a large change's direction, and not its size. The other quantities are unchecked. No measured shift was compared for B. Measured with Ti alone, in other stacks: about +0.25 V for 1 nm of its oxide (Maeng et al., Applied Physics Letters 96, 082905, 2010).", "limits": "There is no silicon channel, gate metal or fixed charge, and the layer was put at the interface by hand. The potentials have no explicit long-range electrostatics. PET-MAD's energies favour large dipoles more than r²SCAN's do, so it probably exaggerates differences between layers. The slab's free faces can set its gap. The melt's height is fixed by an assumed volume for each oxide, which the added thickness mostly repeats.", "note": "This is one small glass. Its step scatters from glass to glass by 0.6 to 1.2 V, depending on the layer, so only the mean of many is a prediction. A state's shares are as the DFT code divides it among the atoms, and another division would give other shares.", "zero_of_the_shifts": "The blank only adds HfO₂ to HfO₂, which should shift nothing, yet its vacuum step lies 0.26 ± 0.05 V from that of the stack with no layer, for an unknown cause. So the zero of these shifts is unsure by about that much, and those from the blank were mostly more negative than the measured ones. This layer's mean shift is negative from the blank and positive from the stack with no layer, so the calculation doesn't show which way it moves a threshold.", "threshold_shift_of_all_cells_V": {"mean": -0.088, "standard_error": 0.072, "cells": 128, "mean_from_the_stack_with_no_layer": 0.177}, "r2SCAN": {"vacuum_step_hafnia_less_silica_eV": -1.851, "slab_gap_eV": 3.47, "highest_filled_state_shares": {"O": 0.93, "Si": 0.0, "Hf": 0.06, "B": 0.0, "Ti": 0.0}, "lowest_empty_state_shares": {"O": 0.18, "Si": 0.0, "Hf": 0.01, "B": 0.03, "Ti": 0.77}, "threshold_shift_V": 0.499, "largest_force_left_eV_per_angstrom": 0.09, "dopants": {"B": {"effective_coordination_number": 2.95, "oxygen_bond_angstrom": 1.371, "share_of_its_oxygens_on_Si": 0.24, "share_of_its_oxygens_on_Hf": 0.59}, "Ti": {"effective_coordination_number": 4.6, "oxygen_bond_angstrom": 1.904, "share_of_its_oxygens_on_Si": 0.0, "share_of_its_oxygens_on_Hf": 0.8}}, "Si_O_Si_bridges": 46, "oxygens_on_one_Si": 4, "O_O_bonds": 0}, "structure_from_the_learned_potentials": {"cell_angstrom": [10.5, 10.5, 29.0], "elements": "O O O O Si O O Si O Si O Si O O O O O Si Si O O Si Si Si O Si O O O Si O O O Si Si O O O Si O Si O O Si O Si O O Si O O O O O Si O O O O O O Si O Si Si O O O Si O O Si O O Hf O O O O O Hf O Hf Hf O O O Hf Hf O Hf Hf O O Hf Hf O O O O O O O O O Hf O O Hf Hf O O O O O O O Hf O O O Hf Hf Hf O Hf Hf O O O Hf O O O Hf O O O Hf O Hf O Hf O B B O O O O O O O O Ti Ti B B O O O B B O O", "tags": "111010101100111010101010011111110101000001110000000000011001110011110001112212122212112122222111111122121221212212112121112111222212211221112122111111111111111111111", "positions_angstrom": [[3.183, 6.399, 11.611], [7.363, 7.85, 10.011], [9.688, 2.621, 12.147], [5.884, 2.443, 5.727], [0.527, 3.04, 11.293], [0.564, 1.267, 5.642], [6.86, 2.48, 12.037], [8.22, 1.629, 8.527], [9.151, 6.139, 9.401], [3.557, 5.768, 10.157], [4.979, 0.571, 7.493], [3.121, 4.092, 7.91], [6.644, 10.441, 12.276], [0.356, 8.934, 13.064], [2.91, 8.619, 12.935], [8.508, 2.124, 5.488], [2.039, 7.969, 18.047], [9.2, 8.319, 6.104], [2.661, 7.728, 8.635], [8.0, 7.351, 5.498], [5.684, 0.931, 10.086], [5.835, 0.018, 8.746], [9.599, 7.944, 12.923], [1.862, 1.843, 9.004], [3.276, 1.653, 5.858], [5.744, 7.873, 10.107], [8.38, 2.12, 10.027], [2.27, 6.28, 9.211], [9.812, 6.751, 11.873], [3.461, 8.018, 11.561], [8.238, 4.584, 11.287], [0.309, 4.582, 10.823], [7.012, 6.582, 7.775], [9.498, 5.542, 10.849], [3.934, 6.487, 6.397], [2.883, 8.556, 10.054], [9.583, 1.3, 7.724], [5.411, 6.386, 5.703], [4.66, 1.943, 6.677], [0.157, 7.94, 5.455], [6.974, 6.236, 6.174], [1.997, 0.436, 12.456], [3.003, 1.466, 10.105], [8.262, 2.961, 11.406], [1.915, 0.639, 7.913], [9.534, 1.0, 6.12], [1.792, 3.168, 8.042], [2.84, 7.321, 5.538], [8.152, 7.243, 8.736], [7.395, 0.229, 8.339], [2.162, 9.77, 5.652], [4.149, 7.168, 7.839], [7.429, 4.682, 5.856], [3.195, 5.057, 6.622], [1.643, 8.293, 6.035], [4.407, 1.522, 12.282], [5.077, 6.392, 9.942], [9.048, 9.944, 5.853], [7.467, 2.858, 7.769], [8.343, 8.829, 12.392], [3.535, 4.303, 9.552], [5.88, 1.228, 11.662], [4.41, 3.12, 7.766], [1.981, 0.748, 6.267], [2.883, 1.59, 11.735], [0.58, 2.055, 9.99], [5.419, 9.0, 8.973], [1.971, 2.919, 12.039], [7.337, 3.072, 6.161], [9.196, 7.953, 7.707], [1.437, 8.235, 7.632], [1.753, 9.658, 13.404], [5.622, 1.093, 17.977], [4.719, 1.658, 15.318], [2.21, 0.472, 23.117], [0.458, 6.87, 23.541], [6.514, 9.389, 15.09], [2.214, 9.718, 21.533], [7.46, 8.696, 19.936], [5.711, 9.726, 21.529], [9.21, 0.473, 23.115], [5.711, 7.199, 21.73], [9.24, 10.054, 19.459], [5.71, 0.475, 23.114], [3.613, 5.588, 18.547], [5.934, 6.579, 13.42], [5.71, 1.949, 21.724], [7.509, 1.986, 17.995], [7.462, 8.312, 22.013], [7.461, 4.43, 23.486], [5.71, 5.725, 23.118], [0.462, 3.058, 22.015], [3.962, 4.429, 23.49], [2.197, 3.106, 17.884], [7.474, 7.626, 18.254], [0.38, 1.899, 17.898], [0.39, 8.507, 19.9], [0.677, 5.676, 19.014], [0.478, 3.23, 19.839], [5.098, 4.218, 13.625], [0.461, 4.428, 23.486], [9.211, 7.194, 21.72], [7.883, 7.259, 16.213], [7.464, 6.872, 23.54], [5.912, 6.408, 18.689], [7.462, 3.062, 22.012], [2.211, 7.191, 21.727], [10.27, 6.923, 16.478], [3.96, 8.31, 22.017], [9.356, 4.489, 19.393], [7.461, 9.68, 23.488], [0.459, 9.678, 23.484], [7.407, 3.531, 19.704], [2.211, 1.941, 21.725], [4.804, 7.26, 16.066], [1.78, 10.031, 14.978], [3.959, 6.871, 23.545], [5.557, 4.485, 19.197], [9.212, 1.944, 21.725], [3.511, 9.616, 16.567], [4.016, 3.418, 19.932], [2.263, 4.388, 19.412], [3.96, 3.061, 22.015], [4.096, 7.472, 17.991], [7.458, 0.741, 19.618], [2.151, 9.807, 19.336], [2.21, 5.721, 23.118], [5.71, 4.477, 21.531], [3.96, 1.621, 23.541], [3.962, 9.679, 23.49], [4.916, 3.581, 15.554], [7.46, 1.622, 23.539], [9.208, 9.722, 21.53], [4.013, 8.465, 19.801], [5.546, 10.209, 19.516], [9.212, 4.471, 21.529], [0.461, 1.619, 23.544], [3.711, 0.461, 19.577], [5.266, 0.083, 16.318], [9.273, 8.671, 18.014], [9.21, 5.724, 23.112], [9.187, 0.813, 17.81], [0.462, 8.307, 22.012], [2.213, 4.47, 21.534], [7.762, 9.951, 12.862], [2.253, 10.1, 16.263], [8.286, 0.069, 13.998], [3.027, 3.946, 15.823], [8.725, 6.242, 18.859], [9.239, 7.259, 14.339], [9.237, 3.291, 17.811], [0.554, 0.576, 19.569], [1.0, 2.546, 16.038], [6.35, 5.26, 15.251], [6.255, 7.272, 15.103], [0.259, 7.359, 18.258], [2.074, 3.224, 16.464], [5.816, 5.302, 13.942], [5.039, 8.41, 11.47], [1.561, 0.129, 17.327], [5.955, 3.595, 17.436], [9.195, 7.142, 15.696], [7.47, 10.462, 15.067], [7.3, 0.88, 16.053], [5.781, 8.972, 17.86]]}, "structure_after_r2SCAN": {"cell_angstrom": [10.5, 10.5, 29.0], "elements": "O O O O Si O O Si O Si O Si O O O O O Si Si O O Si Si Si O Si O O O Si O O O Si Si O O O Si O Si O O Si O Si O O Si O O O O O Si O O O O O O Si O Si Si O O O Si O O Si O O Hf O O O O O Hf O Hf Hf O O O Hf Hf O Hf Hf O O Hf Hf O O O O O O O O O Hf O O Hf Hf O O O O O O O Hf O O O Hf Hf Hf O Hf Hf O O O Hf O O O Hf O O O Hf O Hf O Hf O B B O O O O O O O O Ti Ti B B O O O B B O O", "tags": "111010101100111010101010011111110101000001110000000000011001110011110001112212122212112122222111111122121221212212112121112111222212211221112122111111111111111111111", "positions_angstrom": [[3.167, 6.411, 11.608], [7.358, 7.844, 10.01], [9.664, 2.614, 12.149], [5.884, 2.443, 5.727], [0.503, 3.031, 11.293], [0.564, 1.267, 5.642], [6.834, 2.463, 12.044], [8.22, 1.629, 8.527], [9.146, 6.132, 9.392], [3.545, 5.771, 10.159], [4.979, 0.571, 7.493], [3.121, 4.092, 7.91], [6.573, 10.44, 12.325], [0.307, 8.891, 12.965], [2.88, 8.644, 12.921], [8.508, 2.124, 5.488], [1.804, 7.936, 18.016], [9.2, 8.319, 6.104], [2.66, 7.726, 8.63], [8.0, 7.351, 5.498], [5.674, 0.921, 10.091], [5.835, 0.018, 8.746], [9.523, 7.935, 12.889], [1.862, 1.843, 9.004], [3.276, 1.653, 5.858], [5.738, 7.872, 10.104], [8.37, 2.09, 10.035], [2.261, 6.285, 9.212], [9.722, 6.701, 11.894], [3.446, 8.029, 11.551], [8.196, 4.554, 11.247], [0.277, 4.568, 10.816], [7.012, 6.582, 7.775], [9.458, 5.513, 10.836], [3.934, 6.487, 6.397], [2.87, 8.561, 10.047], [9.583, 1.3, 7.724], [5.411, 6.386, 5.703], [4.66, 1.943, 6.677], [0.157, 7.94, 5.455], [6.974, 6.236, 6.174], [1.929, 0.43, 12.399], [3.005, 1.483, 10.1], [8.236, 2.938, 11.403], [1.915, 0.639, 7.913], [9.534, 1.0, 6.12], [1.792, 3.168, 8.042], [2.84, 7.321, 5.538], [8.152, 7.243, 8.736], [7.395, 0.229, 8.339], [2.162, 9.77, 5.652], [4.149, 7.168, 7.839], [7.429, 4.682, 5.856], [3.195, 5.057, 6.622], [1.643, 8.293, 6.035], [4.366, 1.498, 12.283], [5.066, 6.394, 9.945], [9.048, 9.944, 5.853], [7.467, 2.858, 7.769], [8.288, 8.836, 12.338], [3.527, 4.309, 9.55], [5.843, 1.22, 11.666], [4.41, 3.12, 7.766], [1.981, 0.748, 6.267], [2.849, 1.589, 11.723], [0.578, 2.045, 9.992], [5.421, 9.0, 8.97], [1.946, 2.918, 12.044], [7.337, 3.072, 6.161], [9.196, 7.953, 7.707], [1.437, 8.235, 7.632], [1.673, 9.651, 13.338], [5.376, 1.059, 17.92], [4.532, 1.627, 15.266], [1.958, 0.461, 23.066], [0.206, 6.86, 23.49], [6.321, 9.333, 15.063], [1.962, 9.708, 21.482], [7.216, 8.669, 19.878], [5.459, 9.715, 21.478], [8.958, 0.463, 23.064], [5.459, 7.188, 21.679], [9.002, 10.034, 19.403], [5.458, 0.465, 23.062], [3.378, 5.564, 18.499], [5.713, 6.554, 13.368], [5.458, 1.938, 21.672], [7.262, 1.961, 17.95], [7.21, 8.302, 21.962], [7.209, 4.42, 23.435], [5.458, 5.715, 23.067], [0.21, 3.048, 21.964], [3.71, 4.419, 23.438], [1.918, 3.123, 17.814], [7.242, 7.596, 18.195], [0.133, 1.878, 17.823], [0.14, 8.492, 19.851], [0.434, 5.658, 19.004], [0.229, 3.211, 19.793], [4.845, 4.204, 13.548], [0.209, 4.418, 23.435], [8.959, 7.183, 21.669], [7.688, 7.193, 16.155], [7.212, 6.862, 23.489], [5.679, 6.386, 18.652], [7.21, 3.052, 21.961], [1.959, 7.181, 21.676], [10.054, 6.845, 16.473], [3.708, 8.3, 21.966], [9.112, 4.467, 19.342], [7.209, 9.67, 23.437], [0.207, 9.667, 23.432], [7.157, 3.511, 19.651], [1.959, 1.931, 21.674], [4.624, 7.188, 16.028], [1.618, 10.026, 14.912], [3.707, 6.861, 23.494], [5.304, 4.464, 19.135], [8.96, 1.934, 21.674], [3.293, 9.57, 16.542], [3.763, 3.4, 19.88], [2.021, 4.366, 19.358], [3.708, 3.051, 21.964], [3.866, 7.448, 17.936], [7.215, 0.722, 19.569], [1.916, 9.787, 19.276], [1.958, 5.711, 23.067], [5.458, 4.466, 21.48], [3.708, 1.611, 23.49], [3.71, 9.669, 23.439], [4.695, 3.548, 15.475], [7.208, 1.612, 23.487], [8.956, 9.711, 21.479], [3.784, 8.44, 19.744], [5.313, 10.177, 19.461], [8.96, 4.46, 21.478], [0.209, 1.609, 23.493], [3.471, 0.429, 19.522], [5.044, 0.041, 16.265], [9.035, 8.657, 17.954], [8.958, 5.714, 23.061], [8.945, 0.795, 17.769], [0.21, 8.297, 21.961], [1.961, 4.46, 21.482], [7.689, 9.917, 12.877], [2.044, 10.076, 16.209], [8.188, -0.046, 14.065], [2.808, 3.894, 15.759], [8.502, 6.237, 18.826], [9.118, 7.325, 14.325], [8.998, 3.275, 17.758], [0.321, 0.556, 19.499], [0.778, 2.489, 15.954], [6.167, 5.208, 15.157], [6.06, 7.226, 15.04], [0.022, 7.326, 18.228], [1.835, 3.188, 16.387], [5.593, 5.266, 13.87], [5.026, 8.417, 11.462], [1.334, 0.102, 17.26], [5.704, 3.575, 17.377], [9.01, 7.116, 15.663], [7.294, 10.386, 15.072], [7.088, 0.825, 16.031], [5.558, 8.945, 17.806]]}, "run_times": ["melt and quench of 2 cells with the learned potential PET-MAD, 64 runs (165 atoms): 2,406 to 5,073 s each on 4 vCPUs (AMD EPYC, Intel Xeon).", "r²SCAN relaxation, 128 runs (165 atoms): 118 to 1,093 s each on 16 vCPUs (AMD EPYC, Intel Xeon).", "HSE06 single point, 4 runs (165 atoms): 463 to 652 s each on 16 vCPUs (AMD EPYC, Intel Xeon)."]}